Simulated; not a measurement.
{"formula": "Sr2CdWO6", "space_group": "I4/m", "property": "surface energy and band edges", "of": {"face": "(0 0 1)", "termination": "half a plane of Sr, with O at 0.16 Å beneath it as cut"}, "method": {"name": "r²SCAN on a slab, with HSE06 for the band edges that are marked so", "program": "dft", "known_error": "In our tests on ten faces, ionisation energies were on average 0.4 eV off in HSE06 and 0.8 in r²SCAN, and up to 1.1 and 1.7 too low (MgO), and seven faces' affinities 0.3 and 0.4 eV off on average, and up to 0.9 and 1.2; the surface energy is untested."}, "notes": ["The band edges are the crystal's own, and leave out the face's states in the gap.", "The cut leaves half of one plane on each side, and a face that ends in a whole plane can have very different values.", "The cut breaks 24.4 Sr–O (2.58 to 2.87 Å) and 6.1 Cd–O (2.24 Å) bonds per nm², for the two new faces together.", "The slab is bare and stoichiometric. A learned potential (PET-OMat) chose its cut and starting positions, from which r²SCAN relaxed it, with its middle held. A reconstruction may have been missed.", "The values leave out spin–orbit coupling.", "The remaining notes are on the crystal's structure and ground state.", "A real form can lie above another if it is made at high pressure or temperature. DFT can also misrank two forms, as r²SCAN puts rutile above anatase, and hcp Co above bcc.", "In a wide-gap oxide of Ti, V, Nb, Ta, Mo or W, the gap in r²SCAN is typically 0 to 15% below the measured edge of absorption, by our tests."], "caution": "Some of these results are doubtful; see the notes after them.", "values": {"surface_energy_J_per_m2": null, "ionisation_energy_eV": 4.54, "electron_affinity_eV": 0.97, "ionisation_energy_hse06_eV": 5.21, "electron_affinity_hse06_eV": 0.57, "gap_at_face_eV": 3.09, "empty_surface_states_below_conduction_bottom_eV": 0.48, "tensile_surface_stress_averaged_over_directions_N_per_m": -0.8, "outer_atoms_move_out_from_slab_middle_A": {"Sr": -0.59}}, "structure": {"cell": {"a": 5.724, "c": 8.325}, "sites": [["Sr", "4d", 0, 0.5, 0.25], ["Cd", "2a", 0, 0, 0], ["W", "2b", 0, 0, 0.5], ["O", "4e", 0, 0, 0.2691], ["O", "8h", 0.2082, 0.3356, 0]], "relaxed_in": "r²SCAN", "starting_structure": "a calculated one from the Materials Project", "slab": {"atoms": 100, "thickness_A": 20.8, "surface_cell": {"a": 8.09, "b": 8.09, "gamma": 90.0}}}, "ground_state": {"method": "r²SCAN", "program": "dft", "energy_above_hull_meV_per_atom": 17, "magnetic_order": "none"}, "notes_on_the_results": {"notes": ["Relaxed in a learned potential, the crystal would itself distort in this face's cell. That may have lowered the surface energy by up to 0.18 J/m², so it isn't given as a value. The slab's free planes may have distorted too, so its other values are less sure.", "The lowest of the face's empty states lies only 1.45 eV under the vacuum level, and so may reach well outside the face.", "Another cut of this face gives 1.17 J/m², as the mean of its two sides.", "The remaining notes are on the crystal's structure and ground state.", "The crystal lies 17 meV per atom above another structure of this formula, one from the Materials Project in space group P2_1/c."]}, "run_times": {"this_property": ["The learned potential PET-OMat, first guess at the structure, which DFT may not use (10 atoms): 11 s on 4 vCPUs (Intel Xeon).", "The learned potential PET-OMat, screening and relaxations of candidate slabs, 3 runs (at most 128 atoms): from 90 s (1 face) to 12 min (13 faces) on 16 vCPUs (AMD EPYC), summing to 16 min.", "r²SCAN relaxation in a fixed cell, 7 runs (cell with vacuum): from 18 s (30 atoms, 9 k-points, 6 steps) to 62 s (100 atoms, 4 k-points, 8 steps) on 16 vCPUs (Intel Xeon), summing to 5.2 min.", "r²SCAN single point, 10 runs: from 11 s (20 atoms, 72 k-points) to 50 s (100 atoms, 9 k-points, cell with vacuum) on 16 vCPUs (Intel Xeon), summing to 5.3 min.", "r²SCAN single point, 5 runs: from 14 s (10 atoms, 108 k-points) to 52 s (30 atoms, 16 k-points, cell with vacuum) on 4 vCPUs (Intel Xeon), summing to 2.3 min.", "r²SCAN single point with band energies, 3 runs (cell with vacuum): from 49 s (50 atoms, 16 k-points, bands at 20 k-points) to 3.1 min (100 atoms, 9 k-points, bands at 20 k-points) on 16 vCPUs (Intel Xeon), summing to 5.0 min.", "r²SCAN single point with band energies (10 atoms, 4×4×4 k-mesh, bands at 1 k-point): 6 s on 4 vCPUs (Intel Xeon).", "HSE06 single point with band energies (10 atoms, 4×4×4 k-mesh, bands at 3 k-points): 18 s on 16 vCPUs (AMD EPYC).", "HSE06 single point, 3 runs (cell with vacuum): from 43 s (30 atoms, 9 k-points) to 1.7 min (60 atoms, 4 k-points) on 16 vCPUs (Intel Xeon), summing to 4.1 min.", "Together these used 9.7 vCPU-hours.", "These runs were for 4 cuts of its faces together."]}}